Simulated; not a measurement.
{"formula": "NaPbVO5", "space_group": "C2/c", "property": "spin–orbit splittings at the band edges", "method": {"name": "r²SCAN with spin–orbit coupling", "program": "dft", "known_error": "In our tests on 11 semiconductors with no atom heavier than tellurium, r²SCAN's split-off energies were typically 5% under the measured ones (in Carrier and Wei, arXiv:cond-mat/0403409), while its gaps are usually too narrow, and its spin splittings have had only one test against measurement (Sakano et al., arXiv:1205.3005)."}, "notes": ["The bands, and so the gap, were made self-consistent with spin–orbit coupling, with no atom moved.", "The crystal has an inversion, which with time reversal keeps every level twofold, so no band's spins are split.", "Coordinates of k are in the reciprocal axes of the conventional cell.", "The remaining notes are on the crystal's structure and ground state.", "The gap in r²SCAN is typically 20 to 30% too narrow, by our tests."], "structure": {"cell": {"a": 7.06, "b": 9.318, "c": 7.397, "beta": 112.87}, "sites": [["Na", "4e", 0, 0.3375, 0.25], ["Pb", "4a", 0, 0, 0], ["V", "4e", 0, 0.6779, 0.25], ["O", "4e", 0, 0.0945, 0.25], ["O", "8f", 0.1146, 0.2135, 0.635], ["O", "8f", 0.1748, 0.4329, 0.9173]], "relaxed_in": "r²SCAN", "starting_structure": "a calculated one from the Alexandria database"}, "values": {"r²SCAN_gap_without_the_coupling_eV": 1.86, "r²SCAN_gap_with_the_coupling_eV": 1.88, "valence_top_at": "Γ", "conduction_bottom_at": "zone-boundary point k = (0, 1, 0)", "valence_spin_splitting_meV": 0, "valence_spin_splitting_coefficient_α_eV_Å": 0, "conduction_spin_splitting_meV": 0, "conduction_spin_splitting_coefficient_α_eV_Å": 0}, "ground_state": {"method": "r²SCAN", "program": "dft", "energy_above_hull_meV_per_atom": 18, "magnetic_order": "none"}, "notes_on_the_results": {"notes": ["Without the coupling, neither edge is a threefold level that lies clear of the other bands, so no split-off energy is given."]}, "run_times": {"this_property": ["r²SCAN+SOC single point with band energies (16 atoms, 45 k-points, with a search for the band edges over many further k-points): 14 s on 16 vCPUs (Intel Xeon)."]}}